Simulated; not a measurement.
{"formula": "K2NaGaBr4", "space_group": "P2/m", "property": "effective masses", "method": {"name": "r²SCAN+rVV10 without spin–orbit coupling or phonons, as the bare bands' conductivity masses, averaged over each edge's carriers at 300 K", "program": "The DFT code and BoltzTraP2 26.3.1", "known_error": "We have no test on bands as narrow as its holes', whose masses depend strongly on the functional, and whose real carriers often hop as small polarons, while in our tests the electrons' masses of 12 semiconductors were 8% off HSE06's."}, "notes": ["A carrier's mass is the harmonic mean over directions.", "The distance to the next band is the least at one k-point, among the states within 0.1 eV of the edge.", "Coordinates of k are in the reciprocal axes of the conventional cell.", "The remaining notes are on the crystal's structure and ground state.", "The gap of a halide in r²SCAN+rVV10 is typically 25 to 35% too narrow, by our tests."], "structure": {"cell": {"a": 7.705, "b": 4.452, "c": 7.769, "beta": 109.31}, "sites": [["K", "1a", 0, 0, 0], ["K", "1f", 0, 0.5, 0.5], ["Na", "1e", 0.5, 0.5, 0], ["Ga", "1g", 0.5, 0, 0.5], ["Br", "2m", 0.2716, 0, 0.7648], ["Br", "2n", 0.267, 0.5, 0.2468]], "relaxed_in": "r²SCAN+rVV10", "starting_structure": "a calculated one from the Alexandria database"}, "values": {"electron_mass_mₑ": 0.65, "electron_masses_by_direction_mₑ": {"along b": 0.41, "at 8° from c": 0.58, "at 8° from the normal to the bc plane": 2.2}, "electron_density_of_states_mass_mₑ": 0.76, "effective_density_of_conduction_states_at_300_K_per_cm3": 1.7e+19, "conduction_bottom_at": "zone-boundary point k = (0.5, 0, 0)", "distance_to_the_next_conduction_band_eV": 0.9, "hole_mass_mₑ": 3.2, "hole_masses_by_direction_mₑ": {"at 8° from c": 1.6, "along b": 4.5, "at 8° from the normal to the bc plane": 10}, "hole_density_of_states_mass_mₑ": 6.1, "effective_density_of_valence_states_at_300_K_per_cm3": 3.7e+20, "valence_top_at": "zone-boundary point k = (0, 0, 0.5)", "distance_to_the_next_valence_band_eV": 1.33}, "ground_state": {"method": "r²SCAN+rVV10", "program": "dft", "energy_above_hull_meV_per_atom": 79, "magnetic_order": "none"}, "run_times": {"this_property": ["r²SCAN+rVV10 single point with band energies, 5 runs (8 atoms, 36 k-points): from 8 s (bands at 72 k-points) to 15 s (bands at 320 k-points) on 16 vCPUs (Intel Xeon), summing to 55 s.", "r²SCAN+rVV10 single point with band energies (8 atoms, 36 k-points, bands at 47 k-points): 21 s on 4 vCPUs (Intel Xeon).", "BoltzTraP2, band interpolation and Boltzmann transport (8 atoms, 2 bands, 633 irreducible k-points): 26 s on 4 vCPUs (AMD EPYC).", "Together these used 18 vCPU-minutes."]}}